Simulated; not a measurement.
{"capacitor": "A film of wurtzite Al₀.₈₆B₀.₁₄N (0001), 8 cation planes thick, at the polar bulk's lattice, between N-ended VN(111) electrodes", "model": "It's a periodic stack at 0 K, which starts as one domain with abrupt, coherent interfaces, though the search may move their outermost anions. One slab of the electrode joins the film's top to the next image's bottom, which shorts the capacitor. The cell's area is 55.8 Å², each plane has 7 of the film's cations, and the electrodes are strained onto it. The alloy is one ordered arrangement, with the same composition in every layer, and its rarer cations in zigzag chains of neighbours across the film, so its gap can differ from a random alloy's. Unless a change is named, the film starts stoichiometric, in whole bilayers. Polarisation is counted from the flat, layered form's, so it points to the metal-polar face.", "method": "Plane-wave PAW DFT in VASP 6.6.1 at 520 eV, with 4 irreducible k-points, Gaussian smearing of 0.15 eV and no spin. For each face the learned potential PET-MAD proposed structures, from a basin-hopping search of the registry and the outermost atoms' places, at one orientation of the electrode. Where it found several low ones, they were ranked by three DFT steps each, in a film of 6 cation planes whose middle was held as in the bulk. The whole stack's atoms and its third cell vector were then relaxed in r²SCAN+rVV10, with PET-MAD proposing the steps. Every other method is a single point on that structure. A barrier is the distance from the Fermi level to the film's band edge, extrapolated to its outermost cations along the straight line of the electrostatic potential at its middle's atoms, whose slope is the field. In a polar (001) fluorite that line is fitted with a tail from each face, which falls to 31% a plane, so its field is the one that the middle would have without the faces' distortions. r²SCAN+rVV10's edges are those of a crystal that repeats the film's middle, on a Γ-centred mesh and without spin–orbit coupling. Each other method's edges are those, moved by its difference from r²SCAN+rVV10 in the bulk. r²SCAN+rVV10, PBEsol, LDA and RPBE, whose gaps are too small, are each self-consistent in the whole stack. The values with HSE06's edges keep r²SCAN+rVV10's potential and Fermi level in the stack. The polarisation is the Berry phase of the crystal that repeats the middle, and the displacement field adds the electrons' response to the film's field, by PBEsol's optical permittivity. A layer's offset is null where it lacks a fifth or more of the bulk's anions. A contact is a pair within 1.2 times the sum of its covalent radii, and isn't a bond where anions lie between two metals.", "known_errors": "These ideal interfaces miss our marks against measured ones, which are rough, oxidised and full of defects. Our 52 barriers with HSE06's edges are a mean of 0.6 eV (28%) off, counting three that we couldn't calculate as wholly wrong, and their changes between electrodes 0.47 eV (94%), with 71% of signs right. In GaN the Fermi level always came out too near the valence band, by up to 1.2 eV. In our own tests, HSE06 in the whole stack differed from its edges alone by a mean of 0.15 eV, and by up to 0.7 (25%). An electrode twice as thick moved two stacks' barriers by up to 0.07 eV (3%), and Quantum ESPRESSO matched VASP's PBEsol barriers to a mean of 0.01 eV (under 1%). The barriers' changes on switching also miss our mark. Eight are a mean of 0.7 eV (130%) from measured ones, which is worse than guessing no change. SrRuO₃'s screening length on BaTiO₃ is 2.1 and 3.4 times two measured ones. An electrode twice as thick moved two stacks' changes by 0.05 eV (14 and 10%). Faces of nearly the same energy can have very different barriers, and the search can miss a lower one. Between HfO₂, Hf₀.₅Zr₀.₅O₂ and ZrO₂ on one electrode, beyond the usual shift between those films, 30% of the barriers differed by over 0.25 eV (14% of their mean), and the worst by 2.5 eV, which can reverse the change on switching. So such a difference may come from the face that was found, and not from the film or electrode.", "numerical_checks": "The relaxation took 9 DFT points, and left a largest force of 0.022 eV/Å. A single point with spin ended with moments of up to 1.17 µB, on V, and an energy 0.466 eV a cell lower. A finer k-mesh moves PBEsol's barriers by up to 0.001 eV (0.0% of its gap), and the voltage across the film from -0.189 to -0.188 V (by 0%). Spin moves r²SCAN+rVV10's barriers by up to 0.187 eV (3.6% of its gap), and the voltage across the film from -0.173 to -0.251 V (by 45%).", "doubts": ["Some of these results are doubtful; see the notes after them."], "the_film's_bulk": {"lattice": "stress-free", "atoms_in_its_cell": 28, "that_cell's_r²SCAN+rVV10_edges_A": [8.015, 8.035, 4.827], "angles_deg": [90.0, 90.0, 120.0], "gaps_eV": {"r²SCAN+rVV10": 5.15, "PBEsol": 4.47, "LDA": 4.57, "RPBE": 4.58, "TASK": 6.17, "HSE06": 5.92}, "the_polar_phase's_r²SCAN+rVV10_polarisation_across_the_film_uC_per_cm2": 138.1, "its_PBEsol_optical_permittivity": 4.79}, "the_electrodes": {"crystal": "rock-salt VN", "face": "N-ended VN(111)", "r²SCAN+rVV10_bulk_a_b_c_A": [4.097, 4.097, 4.097], "principal_strains_to_fit_the_film_percent": [4.8, 4.5], "atomic_planes": 9, "atoms_in_its_first_plane": {"N": 7}}, "on_switching": {"about": "The downward state is the upward one inverted. Each polarity has its own lowest interfaces, so these include any change in their bonding or registry, which a real electrode may not follow. The effective screening length is ε₀ times the barrier's change over the displacement field's, and is negative where that bonding outweighs the imperfect screening.", "either_electrode": {"electron_barrier_with_the_polarisation_pointing_away_less_towards_it_eV": {"r²SCAN+rVV10": 0.17, "PBEsol": 0.19, "LDA": 0.19, "RPBE": 0.19, "the_methods_agree_in_sign": "yes", "PBEsol_on_a_finer_k-mesh": 0.19, "r²SCAN+rVV10_with_spin": 0.25}, "r²SCAN+rVV10_effective_screening_length_A": 0.006}}, "polarised_upwards": {"outcome": "It stays polar, with 100% of the bulk's polarisation across its middle.", "between_the_outermost_cation_planes_A": 16.91, "barriers_at_the_bottom_and_top_eV": {"HSE06's edges on r²SCAN+rVV10's line-up": {"for_electrons": [3.89, 3.71], "for_holes": [2.02, 2.19]}, "r²SCAN+rVV10": {"for_electrons": [3.77, 3.59], "for_holes": [1.37, 1.54]}, "PBEsol": {"for_electrons": [3.29, 3.1], "for_holes": [1.16, 1.35]}, "LDA": {"for_electrons": [3.41, 3.22], "for_holes": [1.15, 1.34]}, "RPBE": {"for_electrons": [3.37, 3.17], "for_holes": [1.2, 1.39]}, "PBEsol_on_a_finer_k-mesh": {"for_electrons": [3.29, 3.1], "for_holes": [1.16, 1.35]}, "r²SCAN+rVV10_with_spin": {"for_electrons": [3.95, 3.7], "for_holes": [1.18, 1.43]}}, "upward_field_in_the_film_MV_per_cm": {"r²SCAN+rVV10": -1.0, "PBEsol": -1.1, "LDA": -1.1, "RPBE": -1.1}, "r²SCAN+rVV10_in_the_middle": {"upward_polarisation_of_its_structure_at_no_field_uC_per_cm2": 137.8, "upward_displacement_field_uC_per_cm2": 137.4, "strain_across_the_film_percent": 0.0}, "r²SCAN+rVV10_cation_planes_from_the_bottom": {"height_A": [0.0, 2.4, 4.81, 7.22, 9.64, 12.05, 14.47, 16.91], "cations'_offset_above_their_layer's_anions_A": [0.54, 0.55, 0.55, 0.55, 0.55, 0.55, 0.56, 0.58], "that_offset_in_the_bulk_A": [0.56, 0.56, 0.56, 0.56, 0.56, 0.56, 0.56, 0.56], "states_at_the_Fermi_level_per_eV_and_cation": [0.0039, 0.00023, 2.2e-05, 4.3e-06, 1.3e-05, 0.00011, 0.00098, 0.005], "cations'_mean_Bader_charge_e": [2.37, 2.37, 2.37, 2.37, 2.37, 2.37, 2.37, 2.38]}, "r²SCAN+rVV10_interfaces": {"bottom": {"outermost_cations_to_the_electrode's_first_plane_A": 3.08, "that_plane's_buckling_A": 0.53, "outermost_non-metals'_heights_beyond_those_cations_A": {"N": [0.31, 0.44, 0.45, 0.58, 0.59, 0.69, 0.76]}, "contacts_from_the_film_to_the_electrode": [{"pair": "N–V", "per_nm2": 10.8, "shortest_and_mean_A": [1.73, 2.1]}, {"pair": "B–V", "per_nm2": 1.8, "shortest_and_mean_A": [2.35, 2.35]}, {"pair": "Al–V", "per_nm2": 14.3, "shortest_and_mean_A": [2.85, 3.08]}], "this_face_has_reacted": "The electrode took 1 of the film's N in each cell, against 7 of its cations in a plane.", "Bader_charge_of_the_electrode's_nearer_half_e_per_nm2": 2.76, "outermost_non-metals'_mean_Bader_charges_e": {"N": -2.1}, "search": "PET-MAD relaxed 192 structures, and DFT tried 4. In J/m² over the chosen one they had 0.00, 0.09, 0.11, 0.12 in r²SCAN+rVV10, roughly, and 0.00, 0.01, 0.03, 0.14 on PET-MAD."}, "top": {"outermost_cations_to_the_electrode's_first_plane_A": 1.87, "that_plane's_buckling_A": 0.12, "outermost_non-metals'_heights_beyond_those_cations_A": {"N": [-0.81, -0.6, -0.58, -0.58, -0.51, -0.5, -0.49]}, "contacts_from_the_film_to_the_electrode": [{"pair": "Al–N", "per_nm2": 12.6, "shortest_and_mean_A": [1.91, 1.99]}, {"pair": "Al–V", "per_nm2": 16.1, "shortest_and_mean_A": [2.92, 3.11]}], "Bader_charge_of_the_electrode's_nearer_half_e_per_nm2": -6.7, "outermost_non-metals'_mean_Bader_charges_e": {"N": -2.34}, "search": "PET-MAD relaxed 192 structures, and DFT tried 4. In J/m² over the chosen one they had 0.00, 0.04, 0.02, 0.08 in r²SCAN+rVV10, roughly, and 0.00, 0.05, 0.05, 0.10 on PET-MAD."}}, "r²SCAN+rVV10_structure": {"formula": "N91B8Al48V28", "cell_A": [[8.015, 0.0, 0.0], [-4.021, 6.956, 0.0], [-1.666, 4.093, 30.871]], "only_these_atoms_are_printed": "those from 0.7 Å inside the outermost cations' planes to 3.7 Å outside", "atoms_x_y_z_A": "N 4.71 2.60 -3.24; N -0.07 6.57 -3.23; N 2.28 4.58 -3.17; N -0.51 3.41 -3.13; N -2.98 5.58 -3.06; N 6.78 0.55 -2.99; N 2.14 1.74 -2.71; V 1.26 3.30 -2.59; V 3.80 1.37 -2.37; V 3.98 6.67 -1.79; N 3.33 5.43 -0.76; N 1.13 3.44 -0.69; N 3.95 2.29 -0.59; N 0.38 6.54 -0.58; N 1.33 0.37 -0.45; N -1.80 4.39 -0.44; N 7.07 1.22 -0.31; Al 1.56 5.19 -0.18; Al 4.49 4.04 -0.15; Al -0.63 3.09 -0.09; Al 2.19 2.02 -0.04; Al -1.33 6.08 -0.03; Al 5.22 1.07 0.08; B 0.12 0.53 0.40; N 2.10 1.92 16.31; N -1.38 6.31 16.33; N 1.64 5.15 16.33; B 1.64 0.48 16.37; N -0.68 3.22 16.41; N 5.20 1.17 16.42; N 4.44 4.05 16.42; Al 3.40 5.48 16.88; Al 1.05 3.47 16.92; Al 0.48 6.50 16.92; Al 6.99 1.49 16.99; Al 3.88 2.35 17.06; Al -1.92 4.44 17.23; N -0.13 1.09 18.71; N 0.78 3.83 18.77; N 0.90 6.69 18.77; N 3.34 5.19 18.77; N 3.06 1.94 18.80; N -1.86 5.74 18.82; N 5.72 3.01 18.82; V 1.66 5.22 19.57; V -3.73 6.59 19.70; V -0.79 6.85 19.73; V 1.55 2.31 19.74; V 6.35 1.51 19.99; V 4.14 3.14 20.03; V -1.33 4.22 20.08"}}, "notes_on_the_results": {"doubts": ["In this stack, the bottom electrode's plane 2, counted from the film, rearranged, with atoms 1.0 Å (rms) from its crystal's sites.", "In this stack, the bottom face reacted in the search and isn't abrupt, as the electrode took 1 of the film's N in each cell, against 7 of its cations in a plane.", "In this stack, spin moves r²SCAN+rVV10's barriers by up to 0.187 eV (3.6% of its gap), and the voltage across the film from -0.173 to -0.251 V (by 45%)."]}, "run_times": ["r²SCAN+rVV10 relaxation of the film's bulk crystal in VASP (28 atoms): 6,604 s on 32 vCPUs (AMD EPYC).", "r²SCAN+rVV10, PBEsol, LDA, RPBE, TASK band edges of the film's bulk crystal in VASP (28 atoms): 261 s on 32 vCPUs (Intel Xeon).", "HSE06 band edges of the film's bulk crystal in VASP (28 atoms): 4,354 s on 32 vCPUs (AMD EPYC).", "r²SCAN+rVV10 Berry phases and PBEsol optical permittivity of the film's bulk crystal in VASP (28 atoms): 1,156 s on 32 vCPUs (AMD EPYC).", "r²SCAN+rVV10 relaxation of an electrode's bulk crystal in VASP (8 atoms): 736 s on 16 vCPUs (AMD EPYC).", "search for an interface's structure with the learned potential PET-MAD, 2 runs (119 atoms): 664 to 738 s each on 32 vCPUs (AMD EPYC).", "first relaxation of a capacitor with the learned potential PET-MAD, 8 runs (147 to 175 atoms): 19 to 31 s each on 8 vCPUs (AMD EPYC).", "r²SCAN+rVV10 relaxation of a capacitor in VASP, with steps from PET-MAD, 8 runs (147 to 175 atoms): 2,125 to 6,298 s each on 32 vCPUs (AMD EPYC, Intel Xeon).", "r²SCAN+rVV10 single point of a capacitor in VASP, with Bader charges by critic2 (175 atoms): 1,754 s on 32 vCPUs (AMD EPYC).", "PBEsol, LDA, RPBE single points of a capacitor in VASP (175 atoms): 1,492 s on 32 vCPUs (AMD EPYC).", "PBEsol single point of a capacitor in VASP (175 atoms): 966 s on 32 vCPUs (AMD EPYC).", "r²SCAN+rVV10 single point of a capacitor with spin in VASP (175 atoms): 3,868 s on 32 vCPUs (AMD EPYC).", "single points of a capacitor in VASP, with no result: 1,641 s on 32 vCPUs (Intel Xeon).", "r²SCAN+rVV10 band edges and Berry phase of a crystal that repeats the film's middle in VASP (28 atoms): 254 s on 32 vCPUs (AMD EPYC)."]}